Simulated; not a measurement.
{"step": "Ti(HN(CH3)2)CpN* → TiCpN* + HN(CH3)2*", "abbreviations": {"Cp": "cyclopentadienyl, C5H5"}, "face": "TiN(100)", "about": "Part of a network of reactions for the thermal atomic layer deposition of TiN on itself. The slab was cut from the crystal at rev-vdW-DF2's lattice (a = 4.230 Å), and is 6.4 Å thick, with its lowest 50% of atoms held and N and Ti outermost. In rev-vdW-DF2 it had the lowest surface energy of 6 endings with the film's own formula, of 6 low-index faces that aren't polar, each in its smallest cell. In rev-vdW-DF2's tests of this slab with Cl, CO and an adatom, a finer k-mesh than the energies' moved an energy of adsorption by up to 0.03 eV (1.4%), a wider cell (where the site was the same) by 0.010 eV (0.5%), and more held layers by 0.12 eV (6.2%), where the percentages are of those energies' mean size. Its low work function can bring the program's warning of density in the vacuum, but 7.5 Å more vacuum moved the energies of NH₃, NH₂ and Br by under 0.001 eV (0.1% of their binding). Vibrations are taken on a rigid slab, so by the reduced mass the stretch of a bond to one of its N, other than H's, can be a quarter or more too low.", "method": "Plane-wave PAW DFT in our DFT code. rev-vdW-DF2 made the structures and vibrations, from starts that learned potentials proposed, and r²SCAN+rVV10, optB88-vdW and RPBE are single points on those structures. optB88-vdW is close kin to rev-vdW-DF2, so their agreement shows little, and RPBE has no dispersion, so it binds large fragments too weakly. A star marks what is adsorbed. Each fragment is alone in its cell on a clean face, where a film that grows is crowded and rough. Energies are electronic, with no zero-point energy unless they say so. The slab is Ti60N60, with its lowest 60 atoms held, in a cell of 1.34 nm² by 25 Å, with a dipole correction. Its k-mesh is 2×2 shifted for structures and 2×2 shifted for energies, which are extrapolated from a Gaussian smearing of 0.2 eV. Each energy had a search for lower electronic states. rev-vdW-DF2's also tested for a magnet, and the other methods have spin only where it found one. Wavenumbers are with the slab held still, so by the reduced mass the stretch of a bond to one of its atoms is too low, by up to about half where that atom is much the lighter. Reactants and products are each at their lowest found, and apart, from runs that aren't among those timed here. Atoms count as bonded within 1.22 times the sum of their covalent radii plus 0.1 Å, and hollows of different stacking aren't told apart.", "search": "The learned potential PET-MAD began 18 scans and 40 guesses with the bonds half made, and refined the lowest, which it also tried at 24 other places. Another learned potential climbed from 32 copies of the lowest tops. DFT tried 4 of the lowest paths, and a lower one may exist. Moves between sites and conformers are taken to be faster than the step. One calculator jumped between all these structures, which is the likely cause of any warning on its trajectory's energy.", "known_errors": ["Against 15 barriers of small molecules on Ru, Rh, Ir and NiAl, derived from measurements (three are those of functionals that match molecular beams, one of them RPBE), the mean absolute error was 0.41 eV (46% of the mean size) in rev-vdW-DF2, 0.50 (55%) in r²SCAN+rVV10, 0.35 (39%) in optB88-vdW and 0.16 (18%) in RPBE. On average rev-vdW-DF2 put the 7 from the gas 0.56 eV (77%) too low, the 5 splittings on the surface 0.29 eV (31%) too low and the 3 recombinations 0.28 eV (22%) too high. In rev-vdW-DF2, 29 differences between them of over 0.2 eV (0.87 on average) were 58% off, and 86% had the right sign. So rev-vdW-DF2 missed our pass mark (0.2 eV and 25%, with differences under 50% off and 85% right in sign). RPBE met it. Trends between faces are barely tested. No measured case had a halogen, a precursor or a large ligand, or was on Mo or a silicide.", "In all 26 whole reactions that were checked against tabulated enthalpies (of metal halides, carbonyls and RuO₄), all four methods put the way from the gaseous precursor to the film too far uphill, by a mean 1.6 to 1.9 eV a molecule (47% to 57% of the mean size). Their spread doesn't show this error, and how it's shared among the steps is unknown.", "A random 162 steps were searched again on PET-MAD alone, about three times as hard and from another seed. In rev-vdW-DF2 its top was over 0.1 eV lower (about 14% of a typical barrier) in 24, and that much higher in 11. Only 10 of the lower ones were converged saddles that lead to the products, and those were at most 0.5 eV lower.", "As a test of the program alone, VASP made r²SCAN+rVV10 single points on the same structures for 1099 steps of smaller fragments without spin. Its barriers differed from our DFT code's by a mean 0.004 eV (0.6% of their mean size), and by at most 0.03."], "outcome": "The top is a saddle that was converged on DFT's forces, with a negative curvature along its mode. DFT relaxations from its two sides gave the structures before and after it. Those could stop at 0.05 eV/Å, so either may be a shelf and no true minimum.", "reaction_energy_eV": {"rev-vdW-DF2": 0.1, "r²SCAN+rVV10": -0.06, "optB88-vdW": 0.09, "RPBE": -0.09, "range": "0.19 eV, of values near zero (0.16 eV without RPBE)", "signs": "differ"}, "in_rev-vdW-DF2": {"apart": {"Ti(HN(CH3)2)CpN*": "Ti to 1 N and 4 Ti; N to 1 Ti", "TiCpN*": "Ti to 1 N and 4 Ti; N to 1 Ti", "HN(CH3)2*": "N to 1 Ti"}, "along_the_path": {"before": {"eV_against_the_top_on_the_structures_mesh": -1.0, "parting_Ti1–N6_Å": 2.33, "bonded": "Ti to 1 N and 4 Ti; N to 1 Ti"}, "top": {"eV_against_the_top_on_the_structures_mesh": 0.0, "parting_Ti1–N6_Å": 3.82, "bonded": "Ti to 2 N and 2 Ti; N to 1 Ti (×2)"}, "after": {"eV_against_the_top_on_the_structures_mesh": -1.21, "parting_Ti1–N6_Å": 4.9, "bonded": "Ti to 1 N and 4 Ti; N to 1 Ti (×2)"}}, "at_the_top": {"bonds_to_the_slab_Å": {"Ti1–N(s)": [2.16, 2.57], "Ti1–Ti(s)": [2.64, 2.67], "N6–Ti(s)": [2.38], "N22–Ti(s)": [1.91]}, "own_bonds_Å": {"C2–N6": 1.47, "N6–C8": 1.48, "Ti1–C12": 2.45, "Ti1–C14": 2.48, "C12–C14": 1.42, "Ti1–C16": 2.44, "C14–C16": 1.42, "Ti1–C18": 2.39, "C16–C18": 1.43, "Ti1–C20": 2.41, "C12–C20": 1.42, "C18–C20": 1.42, "Ti1–N22": 1.73}, "bader_charge_e": -0.17, "bader_charges_e": {"Ti1": 1.61, "C2": 0.31, "N6": -1.01, "C8": 0.29, "C12": -0.15, "C14": -0.15, "C16": -0.17, "C18": -0.16, "C20": -0.12, "N22": -1.18}, "work_function_eV": {"clean": 3.18, "with_it": 3.18}, "d_band_centre_of_the_bonded_atoms_when_clean_eV": 0.79, "largest_move_of_a_slab_atom_Å": 0.33, "wavenumbers_cm-1": "28i 61 66 79 89 107 117 145 170 186 199 208 223 236 259 278 323 349 425 475 598 601 719 762 770 796 826 829 849 868 872 951 991 999 1004 1037 1051 1054 1112 1120 1174 1223 1238 1347 1352 1384 1401 1416 1416 1421 1430 1443 1453 1455 2893 2901 2958 2996 2998 3047 3108 3119 3136 3143 3156 3300", "structure_Å": "Ti1 0.00 0.00 1.99; C2 1.70 -3.17 3.18; H3 1.00 -2.36 3.45; H4 2.11 -3.58 4.12; H5 1.14 -3.95 2.65; N6 2.75 -2.63 2.31; H7 3.38 -3.41 2.06; C8 3.57 -1.62 3.01; H9 3.86 -1.97 4.01; H10 3.01 -0.68 3.07; H11 4.49 -1.43 2.43; C12 -1.88 0.99 3.22; H13 -2.39 1.88 2.84; C14 -2.26 -0.36 2.96; H15 -3.12 -0.68 2.39; C16 -1.34 -1.20 3.64; H17 -1.38 -2.29 3.65; C18 -0.40 -0.37 4.32; H19 0.43 -0.71 4.94; C20 -0.74 0.98 4.07; H21 -0.19 1.85 4.42; N22 1.58 0.71 2.01; Ti(s) 1.71 0.69 0.10; Ti(s) -1.54 -0.10 -0.19; N(s) -0.34 1.68 0.08; N(s) 0.35 -1.13 0.19; Ti(s) 2.27 -2.31 0.00"}}, "notes": ["Whatever has over nine atoms other than H is in a wider cell than the rest. Each energy is taken against its own cell's clean slab."], "notes_on_the_results": {"doubts": ["The minimum just after the top lies 0.27 eV below the products apart, so the way back from there is that much higher."]}, "run_times": ["a search for a fragment's poses with the learned potential PET-MAD (142 atoms): 1,081 s on 16 vCPUs (AMD EPYC).", "a search for a step's saddles with the learned potential PET-MAD (142 atoms): 1,838 s on 16 vCPUs (AMD EPYC).", "rev-vdW-DF2 search for a saddle and its ends in our DFT code, with the learned potential PET-MAD choosing the steps, 2 runs (142 atoms): 1,988 to 23,836 s each on 16 vCPUs (Intel Xeon).", "rev-vdW-DF2 relaxation of a slab in our DFT code (120 atoms): 53 s on 16 vCPUs (AMD EPYC).", "rev-vdW-DF2 single point on a slab in our DFT code, with a search for lower electronic states, 3 runs (120 to 142 atoms): 85 to 949 s each on 16 vCPUs (AMD EPYC, Intel Xeon).", "r²SCAN+rVV10 single point on a slab in our DFT code, with a search for lower electronic states, 2 runs (120 to 142 atoms): 216 to 297 s each on 16 vCPUs (AMD EPYC, Intel Xeon).", "optB88-vdW single point on a slab in our DFT code, with a search for lower electronic states, 2 runs (120 to 142 atoms): 63 to 105 s each on 16 vCPUs (AMD EPYC, Intel Xeon).", "RPBE single point on a slab in our DFT code, with a search for lower electronic states, 2 runs (120 to 142 atoms): 45 to 131 s each on 16 vCPUs (Intel Xeon).", "searches for saddles and their ends with a learned potential, and not DFT (142 atoms): 33 s on one shared H100.", "rev-vdW-DF2 force constants of an adsorbate by finite differences in our DFT code, 4 runs (142 atoms): 1,235 to 1,618 s each on 16 vCPUs (AMD EPYC, Intel Xeon)."]}